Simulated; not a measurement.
{"formula": "SrYGa3", "space_group": "Cmcm", "property": "Bader charges", "method": {"name": "r²SCAN, with Bader's analysis of the density", "program": "our DFT code", "known_error": "In our tests on over 100 crystals, our DFT code's and VASP's mean charges of an element differed by 0.01 e in the median, and by about 0.3 e at most, in perchlorates, where our DFT code's match a calculation with all the electrons."}, "notes": ["Sites are numbered by element in the order of the structure's list, and are given only where an element's atoms differ by 0.05 e or more.", "A Bader charge is not an oxidation state: in a salt it's usually smaller, and in an alloy it also counts how the atoms share the space.", "Our own script averages the atoms' charges, and gives any maximum of the density on a bond between two like atoms of a non-metal or metalloid to those atoms.", "Electrons between the atoms, as in an electride, count as an atom's unless the density has a maximum there."], "values": {"mean_charges_e": {"Sr": 1.35, "Y": 1.6, "Ga": -0.99}, "charges_of_unlike_sites_e": {"Ga1": -0.9, "Ga2": -0.65, "Ga3": -1.41}, "mean_basin_volumes_Å3": {"Sr": 19.8, "Y": 18.9, "Ga": 28.3}}, "structure": {"cell": {"a": 4.558, "b": 25.731, "c": 4.219}, "sites": [["Sr", "4c", 0, 0.0741, 0.25], ["Y", "4c", 0, 0.7971, 0.25], ["Ga", "4c", 0, 0.3775, 0.25], ["Ga", "4c", 0, 0.4753, 0.25], ["Ga", "4c", 0, 0.6789, 0.25]], "relaxed_in": "r²SCAN", "starting_structure": "a calculated one from the Alexandria database"}, "ground_state": {"method": "r²SCAN", "program": "our DFT code", "energy_above_hull_meV_per_atom": 44, "magnetic_order": "none"}, "run_times": {"this_property": ["Our DFT code, r²SCAN single point with Bader charges (10 atoms, 336 k-points): 38 s on 4 vCPUs (AMD EPYC)."]}}